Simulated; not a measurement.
{"formula": "Mo2Al13", "space_group": "P-1", "property": "electric field gradients and quadrupole couplings", "method": {"name": "r²SCAN", "program": "dft", "known_error": "In our tests on 74 crystals, 83 quadrupole couplings of various elements lay typically 10% from the measured ones, and within 25% four times in five, though small ones can be far off."}, "notes": ["The gradients are for atoms at rest. Vzz is the tensor's principal value of largest size. A coupling is the size of eQVzz/h, for the isotope's tabulated quadrupole moment Q (Stone, IAEA, INDC(NDS)-0833, 2021). A site's number counts its element's sites in the structure's order."], "caution": "Some of these results are doubtful; see the notes after them.", "structure": {"cell": {"a": 5.372, "b": 7.089, "c": 7.207, "alpha": 118.79, "beta": 92.42, "gamma": 94.32}, "sites": [["Mo", "2i", 0.2441, 0.8281, 0.652], ["Al", "1a", 0, 0, 0], ["Al", "2i", 0.073, 0.8771, 0.3095], ["Al", "2i", 0.0816, 0.4879, 0.6798], ["Al", "2i", 0.2502, 0.4667, 0.0263], ["Al", "2i", 0.3327, 0.3449, 0.3405], ["Al", "2i", 0.435, 0.8348, 0.0204], ["Al", "2i", 0.433, 0.1936, 0.6331]], "relaxed_in": "r²SCAN", "starting_structure": "a calculated one from the Alexandria database"}, "values": {"sites": {"Mo": {"Vzz_1e21_V_per_m2": 4.34, "asymmetry": 0.81, "isotope": "95Mo", "quadrupole_coupling_size_MHz": 2.31, "highest_NQR_line_MHz": 0.63}, "Al1": {"Vzz_1e21_V_per_m2": -4.61, "asymmetry": 0.72, "Vzz_axis": "towards a neighbouring Mo", "isotope": "27Al", "quadrupole_coupling_size_MHz": 16.4, "highest_NQR_line_MHz": 4.53}, "Al2": {"Vzz_1e21_V_per_m2": 3.13, "asymmetry": 0.82, "Vzz_axis": "at 88° to its shortest bond (to Al)", "isotope": "27Al", "quadrupole_coupling_size_MHz": 11.1, "highest_NQR_line_MHz": 3.02}, "Al3": {"Vzz_1e21_V_per_m2": -2.47, "asymmetry": 0.74, "Vzz_axis": "towards a neighbouring Al", "isotope": "27Al", "quadrupole_coupling_size_MHz": 8.77, "highest_NQR_line_MHz": 2.42}, "Al4": {"Vzz_1e21_V_per_m2": 1.38, "asymmetry": 0.94, "Vzz_axis": "at 78° to its shortest bond (to Al)", "isotope": "27Al", "quadrupole_coupling_size_MHz": 4.9, "highest_NQR_line_MHz": 1.31}, "Al5": {"Vzz_1e21_V_per_m2": 2.29, "asymmetry": 0.98, "isotope": "27Al", "quadrupole_coupling_size_MHz": 8.12, "highest_NQR_line_MHz": 2.16}, "Al6": {"Vzz_1e21_V_per_m2": -2.02, "asymmetry": 0.85, "Vzz_axis": "along its bonds to Al and Mo", "isotope": "27Al", "quadrupole_coupling_size_MHz": 7.17, "highest_NQR_line_MHz": 1.94}, "Al7": {"Vzz_1e21_V_per_m2": 2.65, "asymmetry": 0.91, "Vzz_axis": "at 89° to its shortest bond (to Al)", "isotope": "27Al", "quadrupole_coupling_size_MHz": 9.38, "highest_NQR_line_MHz": 2.52}}}, "ground_state": {"method": "r²SCAN", "program": "dft", "energy_above_hull_meV_per_atom": 118, "magnetic_order": "none"}, "notes_on_the_results": {"notes": ["By Löwdin's projections, Al1's p orbital along the axis of Vzz holds 0.80 electrons, and the two across it 0.59 each on average; Al2's p orbital along the axis of Vzz holds 0.57 electrons, and the two across it 0.75 each on average; Al7's p orbital along the axis of Vzz holds 0.59 electrons, and the two across it 0.74 each on average. These counts move charge from anions to cations, so they compare only between sites with like neighbours, and to about 0.03 electron. In our tests such counts followed large changes of a gradient, but not always those of about 10%.", "At Mo, a coarser mesh of k-points may change the gradient by up to a quarter, or by 0.04 × 10²¹ V/m² where it is small.", "Where the asymmetry is near 1, Vzz's sign and axis say little."]}, "run_times": {"this_property": ["r²SCAN single point with electric field gradients, 2 runs (15 atoms): 15 s (378 k-points) and 30 s (864 k-points) on 16 vCPUs (Intel Xeon).", "r²SCAN single point (15 atoms, 378 k-points): 36 s on 16 vCPUs (Intel Xeon).", "Together these used 22 vCPU-minutes."]}}